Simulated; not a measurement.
{"formula": "Y2Fe7", "space_group": "R-3m", "property": "magnetic ground state among collinear orders", "method": {"name": "r²SCAN", "program": "dft", "known_error": "On metals of V to Ni other than oxides and halides in our tests, it told rightly whether a magnet has a net moment or is an antiferromagnet in 82 of 96, made strong magnets' net moments 14% too large on average, and gave moments to 13 of 22 that have no magnetic order. Its competing phases and elements may have used any of our builds. Put on one zero, their energies agreed within 0.13 meV per atom in nine of ten, but about one magnetic run in fifty ended in another state."}, "notes": ["The moments are spins alone, and a site's is that within a sphere whose radius is about 0.4 of its atom's shortest bond.", "A label such as Y1 counts that element's sites, in the structure's order.", "Moments that are too large can reverse the polarisation's sign, as they do in iron.", "r²SCAN puts the magnetic metals Cr, Fe and Co too low in energy beside many of their compounds, so one that has been made can seem unstable, most of all where that element is among its competing phases.", "In our tests r²SCAN made most magnetic metals' net moments too large, a few by over half. A weak moment can be several times too large, and even a large one may not be real."], "caution": "Some of these results are doubtful; see the notes after them.", "structure": {"cell": {"a": 5.177, "c": 36.036}, "sites": [["Y", "6c", 0, 0, 0.3503], ["Y", "6c", 0, 0, 0.448], ["Fe", "3a", 0, 0, 0], ["Fe", "6c", 0, 0, 0.1125], ["Fe", "6c", 0, 0, 0.2214], ["Fe", "9d", 0.5, 0, 0.5], ["Fe", "18h", 0.1655, 0.8345, 0.9418]], "relaxed_in": "r²SCAN", "starting_structure": "a calculated one from the Alexandria database"}, "values": {"magnetic_order": "ferrimagnetic", "kind_of_order_is_decided_in_this_method": true, "net_moment_μB_per_formula_unit": 15.82, "magnetisation_T": 1.32, "site_moments_μB": {"Y1": -0.52, "Y2": -0.39, "Fe1": 2.56, "Fe2": 2.7, "Fe3": 2.68, "Fe4": 2.77, "Fe5": 2.68}, "spin_polarisation_at_fermi_level_percent": -47, "list_of_orders": [{"order": "parallel spins on Fe1, Fe2, Fe3, Fe4 and Fe5 with Y1 opposed", "energy_meV_per_magnetic_atom": 0}, {"order": "spins opposed in none of the Fe3–Fe5 pairs at 2.45 Å, none of the Fe2–Fe5 pairs at 2.46 Å, none of the Fe2–Fe4 pairs at 2.46 Å and half of the Fe1–Fe5 pairs at 2.57 Å", "energy_meV_per_magnetic_atom": 45}, {"order": "spins opposed in none of the Fe3–Fe5 pairs at 2.45 Å, none of the Fe2–Fe5 pairs at 2.46 Å, none of the Fe2–Fe4 pairs at 2.46 Å and all of the Fe1–Fe5 pairs at 2.57 Å", "energy_meV_per_magnetic_atom": 62}, {"order": "spins opposed in all of the Fe3–Fe5 pairs at 2.45 Å, none of the Fe2–Fe5 pairs at 2.46 Å, all of the Fe2–Fe4 pairs at 2.46 Å and none of the Fe1–Fe5 pairs at 2.57 Å", "energy_meV_per_magnetic_atom": 166}]}, "ground_state": {"method": "r²SCAN", "program": "dft", "energy_above_hull_meV_per_atom": 26}, "notes_on_the_results": {"notes": ["By their coarse meshes of k-points, the list's energies can be several meV off.", "The polarisation is averaged over about 0.1 eV, and is negative since it favours the minority spin.", "This is the lowest state found from 21 collinear starts. The list's distances and energies, per Fe, are from rougher runs with fewer k-points, on the structure relaxed from parallel spins. With the two compared states relaxed and with the full k-points, the best other state whose large spins aren't parallel lies 35 meV per Fe higher. The list leaves out further states, from +138 up."]}}